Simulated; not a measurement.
{"formula": "NiCu12Au3", "space_group": "P4/mmm", "property": "relaxed structure and formation energy", "method": {"name": "r²SCAN", "program": "our DFT code", "known_error": "On alloys and other crystals with few anions or none in our tests, it missed measured formation enthalpies by 0.05 eV per atom and volumes by 1.5% on average. Its competing phases and elements may have used any of our builds. Put on one zero, their energies agreed within 0.13 meV per atom in nine of ten, but about one magnetic run in fifty ended in another state."}, "notes": ["A learned potential took the relaxation's first steps, and DFT finished it. No distortion of lower symmetry was looked for, except any that an order of spins or orbitals brings, so the crystal may be unstable against one.", "The values with spin–orbit coupling rest on a further run, with no atom moved. All the others leave it out. In our tests on six compounds, our DFT code and VASP differed by 0.01 eV per atom on average in the coupling's effect on the formation energy.", "The hull is built from a list of measured and predicted phases of these elements, in the same method. Most of those were relaxed by a learned potential and then loosely by DFT, which in a few left the potential's cell as it was.", "In our tests the cohesive energies of 22 transition metals missed by 0.4 eV per atom on average, and a compound carries its elements' errors in proportion.", "The states at the Fermi level are averaged over about 0.1 eV.", "A label such as Cu1 counts that element's sites, in the structure's order.", "The formation energy is relative to ferromagnetic fcc Ni, fcc Cu and fcc Au.", "Our list of phases has no other structure of this formula, so none was compared."], "structure": {"cell": {"a": 3.705, "c": 14.623}, "sites": [["Ni", "1a", 0, 0, 0], ["Cu", "1c", 0.5, 0.5, 0], ["Cu", "1d", 0.5, 0.5, 0.5], ["Cu", "2h", 0.5, 0.5, 0.2416], ["Cu", "4i", 0, 0.5, 0.1133], ["Cu", "4i", 0, 0.5, 0.3711], ["Au", "1b", 0, 0, 0.5], ["Au", "2g", 0, 0, 0.2424]], "relaxed_in": "r²SCAN", "before_relaxation": {"source": "a calculated one from the Alexandria database", "space_group": "P4/mmm", "cell": {"a": 3.73, "c": 15.018}, "sites": [["Ni", "1a", 0, 0, 0], ["Cu", "1c", 0.5, 0.5, 0], ["Cu", "1d", 0.5, 0.5, 0.5], ["Cu", "2h", 0.5, 0.5, 0.2417], ["Cu", "4i", 0, 0.5, 0.1136], ["Cu", "4i", 0, 0.5, 0.371], ["Au", "1b", 0, 0, 0.5], ["Au", "2g", 0, 0, 0.2427]]}}, "values": {"formation_energy_eV_per_atom": -0.025, "energy_above_hull_meV_per_atom": 6, "cohesive_energy_eV_per_atom": 3.88, "band_gap_eV": 0.0, "states_at_fermi_level_per_eV_per_atom": 0.24, "unenhanced_sommerfeld_coefficient_mJ_per_K2_per_mol_of_atoms": 0.56, "density_g_per_cm3": 11.68, "volume_Å3_per_atom": 12.54, "magnetic_order": "none", "formation_energy_with_spin_orbit_eV_per_atom": -0.035, "band_gap_with_spin_orbit_eV": 0.0, "states_at_fermi_level_with_spin_orbit_per_eV_per_atom": 0.24, "dimensions_of_bonding": 3, "is_polar": false, "nearest_neighbours_Å": {"Cu–Cu": 2.49, "Ni–Cu": 2.49, "Cu–Au": 2.62}, "neighbours": {"Ni": "12 Cu (8 at 2.49 and 4 at 2.62 Å) [cuboctahedron]", "Cu1": "8 Cu at 2.49 Å and 4 Ni at 2.62 Å [cuboctahedron]", "Cu2, Cu3 and Cu5": "4 Au at 2.62 to 2.64 Å and 8 Cu at 2.62 to 2.65 Å [cuboctahedron]", "Cu4": "2 Ni at 2.49 Å, 8 Cu (2 at 2.49, 4 at 2.62 and 2 at 2.64 Å) and 2 Au at 2.65 Å [cuboctahedron]", "Au1 and Au2": "12 Cu at 2.62 to 2.65 Å [cuboctahedron]"}, "shortest_distances_of_other_pairs_Å": {"Ni–Au": 3.55, "Ni–Ni": 3.7, "Au–Au": 3.7}, "lowest_mixture_of_other_formulas": [{"formula": "Cu3Au", "space_group": "Pm-3m", "share_of_atoms": 0.75, "formation_energy_eV_per_atom": -0.041, "structure_is_from": "the Materials Project"}, {"formula": "Cu", "share_of_atoms": 0.188}, {"formula": "Ni", "share_of_atoms": 0.062}], "energy_above_that_mixture_meV_per_atom": 6}, "notes_on_the_results": {"notes": ["No lower state came from starting with parallel or opposed spins."]}, "run_times": {"relaxation_and_ground_state": ["The learned potential PET-OMat, first guess at the structure, which DFT may not use (16 atoms): 11 s on 4 vCPUs (AMD EPYC).", "Our DFT code, r²SCAN single point, 7 runs (16 atoms): from 18 s (196 k-points, light settings) to 33 s (196 k-points, spin-polarised, light settings) on 4 vCPUs (Intel Xeon), summing to 2.9 min.", "Our DFT code, r²SCAN single point, 5 runs: from 17 s (16 atoms, 1,014 k-points) to 61 s (32 atoms, 128 k-points, spin-polarised, light settings) on 16 vCPUs, summing to 3.2 min.", "Our DFT code, r²SCAN relaxation (16 atoms, 196 k-points, 6 steps): 14 s on 16 vCPUs (AMD EPYC).", "Our DFT code, r²SCAN single point with band energies (16 atoms, 256 k-points, bands at 123 k-points): 19 s on 16 vCPUs (Intel Xeon).", "Our DFT code, r²SCAN single point with density of states (16 atoms, 98 k-points, 784-point k-mesh for the density of states): 18 s on 16 vCPUs (Intel Xeon).", "Our DFT code, r²SCAN+SOC single point with density of states (16 atoms, 98 k-points, 784-point k-mesh for the density of states): 65 s on 16 vCPUs (Intel Xeon).", "Together these used 94 vCPU-minutes."]}}